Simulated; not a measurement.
{"formula": "Ca2ZnSi2O7", "space_group": "P-42_1m", "property": "the electronic and static permittivities, Born charges and optical vibrations at Γ", "method": {"name": "the dielectric response, starting from the crystal as relaxed in r²SCANh", "program": "our DFT code", "run_in": "r²SCANh", "as_run": ["Our DFT code calculated the response to a field and the vibrations at Γ by perturbation theory in r²SCANh, for the relaxed crystal. The force constants come from a coarser k-mesh than usual, and are corrected by the change that r²SCAN shows between the two."], "by_quantity": ["birefringence: r²SCANh, of the electrons alone, at long wavelengths; in size", "refractive index: r²SCANh, of the electrons alone, at long wavelengths"], "in_general": "Perturbation theory gives the electronic permittivity and, except in most magnets, the Born charges. Where it can't take the ground state's functional, another stands in. Harmonic vibrations give the ions' part. Against measurements, r²SCAN's electronic permittivity was typically 5% off (HSE06's 2%), at worst 31% high or 66% low, and the top frequency 3%. Across 120 crystals, r²SCAN's static permittivity was typically 4% off below 20, and 21% above. Our DFT code gives the electrons' response and force constants. A repeat uses VASP. Our own scripts take slopes where runs give only forces or Berry phases, impose symmetry and sum rules, find the modes, and apply Gonze and Lee's formulas."}, "notes": ["Our DFT code calculated the response to a field and the vibrations at Γ by perturbation theory in r²SCANh, for the relaxed crystal. The force constants come from a coarser k-mesh than usual, and are corrected by the change that r²SCAN shows between the two."], "structure": {"cell": {"a": 7.797, "c": 4.985}, "sites": [["Ca", "4e", 0.1681, 0.6681, 0.4967], ["Zn", "2a", 0, 0, 0], ["Si", "4e", 0.3591, 0.8591, 0.0662], ["O", "2c", 0, 0.5, 0.8171], ["O", "4e", 0.3583, 0.8583, 0.7466], ["O", "8f", 0.0823, 0.1854, 0.7801]], "relaxed_in": "r²SCANh", "starting_structure": "a measured one from the Crystallography Open Database"}, "values": {"electronic_permittivity": 2.79, "static_permittivity": 10.5, "refractive_index": 1.669, "birefringence": 0.008, "lowest_optical_vibration_at_Γ_in_cm⁻¹": 53, "highest_vibration_at_Γ_without_the_longitudinal_shift_in_cm⁻¹": 1039, "highest_vibration_at_Γ_with_the_longitudinal_shift_in_cm⁻¹": 1105}, "notes_on_the_results": {"notes": ["Electronic permittivity ε∞, with the ions held: 2.79 in the plane of a and b and 2.77 along c, with a mean of 2.79. Well below the gap and above the vibrations, the mean gives a refractive index of 1.669, and the birefringence is 0.008, with the lower index for a field along c.", "Born charges in e, as means over directions: Ca +2.42 (principal values +2.18, +2.37 and +2.70), Zn +2.00 (principal values +1.65, +2.18 and +2.18), Si +2.89, O1 −1.92 (principal values −2.85, −1.54 and −1.37), O2 −1.75 (principal values −2.20, −1.62 and −1.45), O3 −1.80 (principal values −2.20, −1.69 and −1.50).", "Static permittivity, with the ions free and the cell held: 12.3 in the plane of a and b and 7.13 along c, with a mean of 10.5. Of the 7.76 that the ions add to the mean, 3.80 comes from the vibration at 125 cm⁻¹ (kinetic energy 45% Ca, 33% O and 15% Zn). The lowest vibration that adds 0.1 or more is at 69 cm⁻¹ (51% O, 24% Ca and 17% Zn), and adds 0.19. The polar vibrations' mean frequency, weighted by what each adds and taken over inverse squares, is 150 cm⁻¹.", "Optical vibrations at Γ, without the longitudinal shift, run from 53 to 1039 cm⁻¹, and number 69. The lowest one's kinetic energy is 48% Ca and 48% O, and the highest one's 73% O and 27% Si. With the field that a long polar wave brings, the highest frequency in any direction is 1105 cm⁻¹, and that vibration's kinetic energy is 52% O and 48% Si."]}, "run_times": {"this_calculation": ["Our DFT code, r²SCANh DFPT Γ-point phonons with their ground state (24 atoms, 16 k-points): 22 min on 16 vCPUs (Intel Xeon).", "Our DFT code, r²SCAN DFPT Γ-point phonons with their ground state, 2 runs (24 atoms): 18 s (16 k-points) and 69 s (45 k-points) on 16 vCPUs.", "Our DFT code, r²SCANh single point (24 atoms, 8 k-points): 12 s on 16 vCPUs (AMD EPYC).", "Our DFT code, r²SCANh DFPT permittivity and Born charges with their ground state (24 atoms, 8 k-points): 2.7 min on 16 vCPUs (Intel Xeon).", "Together these used 7.2 vCPU-hours."]}}